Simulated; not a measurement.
{"material": "amorphous Si₀.₇Hf₀.₃O₂ on monolayer WSe₂", "family": "amorphous insulators on monolayer channels", "design": {"channel": "WSe2", "host": "Si", "guest": "Hf", "share": 0.3, "nitrogen": 0}, "what": "one periodic stack of amorphous Si₀.₇Hf₀.₃O₂ and monolayer WSe₂, with two interfaces", "formula": "Hf13W12H8O90Se24Si30", "method": "A stack is periodic, with one perfect trigonal prismatic sheet of 12 formula units between the two faces of a film of the insulator. The film was melted and quenched alone by the learned potential PET-MAD, with every mass set to 25 u, and four hydrogens on each face, which extra anions balance (two H₂O in an oxide). Restraints kept it within 21 Å, the anions apart, and each hydrogen on an anion near its face. That potential, with D3's dispersion, laid the sheet on the film and set the stack's height. Then r²SCAN+rVV10 relaxed its atoms for up to about eight steps at Γ, and r²SCAN at one other k-point lined up the sheet and the film's middle by the potentials at their atoms. The insulator's edges are medians over 6 cells of the glass alone, which PET-MAD quenched and r²SCAN relaxed. They are from PBE0 with 1/ε∞ of exact exchange, in one snapshot of PET-MAD's zero-point and 300 K vibrations. The sheet is cut from the 2H crystal, as r²SCAN+rVV10 relaxes that. Its edges are the free sheet's in HSE06, each moved as spin–orbit coupling moves r²SCAN's. The code is our DFT code, but for the crystal, the spin–orbit shifts and the glass's ε∞, which are VASP's.", "check_against_measurements": {"summary": "This method failed its check, against 20 barriers for holes by photoemission on MoS₂ and WS₂ of one or more layers. A change of insulator was 1.31 eV off (root mean square), where 0.5 was allowed and predicting no change gives 1.28. The values were 1.0 eV off, and the worst, one each of TiO₂ and ZnO, 2.5 eV. Three changes of channel on silica were 0.95 eV off, against 0.57. Six conduction edges by internal photoemission were from 0.4 eV too low to 1.4 eV too high. These figures are from before hydrogen was tethered to the anions in the melt. The channel's gap, which the barrier for electrons subtracts, is unchecked, as are the density, the permittivity and the bonds.", "properties": {}}, "caveats": ["The barriers rest on the dipoles of the film's faces, which the potential and the assumed amount of hydrogen set, and the standard errors leave that out. The potential feels no long-range field, and nothing keeps a film unpolarised. So a stack's barriers are for the film's middle, between faces whose own can differ by 2 eV. An insulator that is grown on a sheet may meet it quite differently, and its screening of the sheet's gap isn't included.", "A stack has a gap if r²SCAN gives it over 0.3 eV at its one k-point. The others are averaged in, and the mean is unsound if they are the majority.", "By our own rule, a cell is partly crystallised if its cations' strongest Bragg peak is over half a perfect crystal's. Glassy ones have 0.15 to 0.4 of it, and some lie between.", "The hybrid's gaps of these glasses can miss those of real films by about 2 eV either way. Silica's is 9.9 eV against a measured 8.9 (Afanas'ev and Stesmans, 2000).", "The quick quench leaves defects in some films, such as molecules of water, or silicon with under four anions."], "against_photoemission": "This very pair wasn't compared. In the check's SiO₂ on multilayer WSe₂, the insulator's conduction edge over the channel's valence edge is 0.41 eV below one group's measured value. This design may miss by another amount.", "this_stack": {"electron_barrier_ev": 2.469, "hole_barrier_ev": 4.215, "r2scan_gap_at_one_k_point_ev": 2.26}, "mean_of_all_stacks": {"electron_barrier_ev": 1.979, "hole_barrier_ev": 4.705, "percent_with_a_gap": 100.0}, "partly_crystallised": false, "strongest_bragg_peak_of_the_cations": 0.199, "closest_pair_across_without_hydrogen": {"atoms": "Se–O", "angstrom": 2.96}, "hydrogens_on_no_anion": 0, "oxygens_with_two_or_more_hydrogens": 1, "silicons_with_under_four_anions": 0, "quench_ps": 13.8, "structure_from_learned_potential": {"lattice_angstrom": [[11.424, 0.0, 0.0], [-5.712, 9.894, 0.0], [0.0, 0.0, 28.853]], "sites_fractional": [["W", 0.1853, 0.6736, 0.0489], ["Se", 0.8512, 0.3399, 0.9914], ["Se", 0.8522, 0.3408, 0.1063], ["W", 0.3507, 0.0072, 0.0499], ["Se", 0.0184, 0.6744, 0.9915], ["Se", 0.0184, 0.6746, 0.1059], ["W", 0.1848, 0.1737, 0.0496], ["Se", 0.8511, 0.8406, 0.9916], ["Se", 0.8514, 0.8398, 0.1075], ["W", 0.3519, 0.5067, 0.0488], ["Se", 0.0182, 0.1727, 0.9918], ["Se", 0.0186, 0.1749, 0.1072], ["W", 0.5183, 0.84, 0.0496], ["Se", 0.1853, 0.5071, 0.9909], ["Se", 0.1862, 0.5071, 0.1058], ["W", 0.5176, 0.3415, 0.0501], ["Se", 0.1854, 0.0075, 0.9918], ["Se", 0.1839, 0.0069, 0.1074], ["W", 0.6848, 0.6739, 0.0494], ["Se", 0.3516, 0.3395, 0.9917], ["Se", 0.3505, 0.3411, 0.1074], ["W", 0.8523, 0.0066, 0.05], ["Se", 0.5187, 0.6742, 0.9915], ["Se", 0.5174, 0.6729, 0.1069], ["W", 0.685, 0.1738, 0.0495], ["Se", 0.3524, 0.8416, 0.9921], ["Se", 0.3507, 0.8394, 0.107], ["W", 0.8511, 0.5074, 0.0489], ["Se", 0.5174, 0.175, 0.9931], ["Se", 0.5184, 0.174, 0.1074], ["W", 0.0176, 0.8414, 0.0491], ["Se", 0.6838, 0.5066, 0.9918], ["Se", 0.6858, 0.5079, 0.1072], ["W", 0.019, 0.3405, 0.0489], ["Se", 0.6861, 0.0067, 0.9928], ["Se", 0.6849, 0.0072, 0.1072], ["O", 0.4684, 0.2774, 0.792], ["Hf", 0.3194, 0.5174, 0.285], ["O", 0.0639, 0.9202, 0.5911], ["O", 0.3053, 0.3864, 0.4869], ["O", 0.4033, 0.7245, 0.3014], ["Si", 0.3367, 0.0521, 0.3255], ["Si", 0.4998, 0.1189, 0.6437], ["O", 0.5734, 0.4971, 0.6342], ["O", 0.1798, 0.4089, 0.3283], ["O", 0.8625, 0.9739, 0.3854], ["O", 0.6035, 0.8968, 0.3822], ["Si", 0.7054, 0.2779, 0.7196], ["O", 0.9888, 0.9563, 0.3073], ["O", 0.5522, 0.0865, 0.5956], ["O", 0.9742, 0.317, 0.784], ["Si", 0.73, 0.6052, 0.6416], ["O", 0.453, 0.2313, 0.6399], ["O", 0.6079, 0.3588, 0.5706], ["Si", 0.2798, 0.675, 0.8488], ["O", 0.6952, 0.72, 0.395], ["O", 0.9687, 0.983, 0.6683], ["O", 0.8111, 0.0213, 0.7474], ["O", 0.9758, 0.1694, 0.3291], ["Si", 0.6686, 0.3247, 0.5253], ["O", 0.1972, 0.4357, 0.2294], ["O", 0.1289, 0.7697, 0.6432], ["O", 0.2792, 0.5863, 0.5219], ["O", 0.0514, 0.522, 0.4648], ["Si", 0.026, 0.3193, 0.3485], ["O", 0.7477, 0.9318, 0.3029], ["O", 0.4938, 0.2942, 0.238], ["Hf", 0.762, 0.1125, 0.8058], ["Si", 0.4771, 0.97, 0.8605], ["Hf", 0.0048, 0.4421, 0.5273], ["Si", 0.2832, 0.8234, 0.6576], ["O", 0.4317, 0.9087, 0.5255], ["O", 0.3504, 0.8234, 0.8729], ["Hf", 0.14, 0.2018, 0.6872], ["O", 0.9185, 0.3282, 0.2481], ["O", 0.2626, 0.1634, 0.849], ["O", 0.8443, 0.6282, 0.4358], ["O", 0.3679, 0.3506, 0.5802], ["O", 0.4167, 0.0549, 0.8352], ["Si", 0.4156, 0.1945, 0.8398], ["Si", 0.7915, 0.6532, 0.387], ["O", 0.0525, 0.3042, 0.6967], ["O", 0.3017, 0.7726, 0.7079], ["O", 0.1016, 0.3151, 0.8707], ["O", 0.1344, 0.5766, 0.2764], ["O", 0.1583, 0.8239, 0.5384], ["Si", 0.7281, 0.8435, 0.5953], ["O", 0.9351, 0.7591, 0.363], ["O", 0.1223, 0.1676, 0.616], ["Hf", 0.5723, 0.3871, 0.3114], ["O", 0.8103, 0.332, 0.5357], ["O", 0.1466, 0.6269, 0.3783], ["Hf", 0.1512, 0.2286, 0.8218], ["O", 0.3645, 0.5854, 0.7245], ["Hf", 0.5786, 0.9322, 0.3184], ["O", 0.4603, 0.4706, 0.2926], ["O", 0.4508, 0.2041, 0.3381], ["O", 0.745, 0.6734, 0.6918], ["Hf", 0.9918, 0.6907, 0.5912], ["O", 0.0867, 0.5864, 0.5761], ["O", 0.5921, 0.9637, 0.8295], ["O", 0.6292, 0.8057, 0.5513], ["O", 0.9047, 0.611, 0.5276], ["Si", 0.0018, 0.3824, 0.7306], ["O", 0.5499, 0.0465, 0.9088], ["Si", 0.0678, 0.4587, 0.2362], ["O", 0.8702, 0.9831, 0.5834], ["O", 0.562, 0.1719, 0.5087], ["O", 0.8918, 0.8575, 0.7599], ["Si", 0.4962, 0.3576, 0.6048], ["Si", 0.0019, 0.0116, 0.612], ["O", 0.722, 0.3692, 0.2812], ["O", 0.3507, 0.5923, 0.8696], ["O", 0.6855, 0.1284, 0.2975], ["Si", 0.1294, 0.5188, 0.419], ["Hf", 0.9952, 0.3884, 0.8496], ["Si", 0.2725, 0.6495, 0.7406], ["O", 0.113, 0.5379, 0.737], ["O", 0.5283, 0.5095, 0.7575], ["O", 0.34, 0.0647, 0.5598], ["Hf", 0.2088, 0.268, 0.5392], ["O", 0.8111, 0.2392, 0.8605], ["Si", 0.8022, 0.2881, 0.29], ["O", 0.7797, 0.732, 0.6032], ["Si", 0.6453, 0.7569, 0.4993], ["O", 0.0481, 0.3599, 0.4026], ["Si", 0.4753, 0.055, 0.5458], ["O", 0.3499, 0.7761, 0.617], ["O", 0.6984, 0.5191, 0.3567], ["Si", 0.3436, 0.5409, 0.4796], ["O", 0.3219, 0.3399, 0.7022], ["O", 0.1079, 0.8003, 0.2972], ["O", 0.9387, 0.0718, 0.8238], ["O", 0.6796, 0.8618, 0.646], ["O", 0.5026, 0.6448, 0.4795], ["O", 0.8407, 0.5619, 0.6312], ["O", 0.7097, 0.8819, 0.4628], ["O", 0.0659, 0.3138, 0.5408], ["Si", 0.9345, 0.0073, 0.7733], ["Si", 0.8913, 0.0068, 0.33], ["Si", 0.0527, 0.8739, 0.3319], ["O", 0.7109, 0.4881, 0.8116], ["O", 0.6525, 0.3843, 0.7265], ["Si", 0.5941, 0.4177, 0.7723], ["O", 0.905, 0.3488, 0.3341], ["Hf", 0.2213, 0.7255, 0.3211], ["O", 0.0882, 0.119, 0.7545], ["O", 0.1191, 0.5857, 0.8593], ["O", 0.6274, 0.174, 0.6784], ["Si", 0.7156, 0.868, 0.4071], ["O", 0.2846, 0.5607, 0.4311], ["O", 0.3878, 0.9387, 0.3271], ["Hf", 0.7882, 0.8573, 0.7003], ["Si", 0.1814, 0.9744, 0.5481], ["O", 0.1973, 0.9874, 0.3565], ["Hf", 0.2847, 0.7418, 0.5535], ["O", 0.5191, 0.2958, 0.8797], ["O", 0.3674, 0.9868, 0.6629], ["O", 0.2997, 0.0634, 0.2704], ["O", 0.681, 0.4324, 0.4865], ["O", 0.686, 0.1941, 0.7667], ["O", 0.1454, 0.0746, 0.5206], ["O", 0.0437, 0.5261, 0.1899], ["O", 0.7397, 0.6912, 0.5048], ["O", 0.3065, 0.6998, 0.7936], ["Si", 0.3735, 0.4559, 0.7423], ["Si", 0.7952, 0.5917, 0.4889], ["O", 0.271, 0.3892, 0.7859], ["O", 0.8659, 0.3652, 0.709], ["H", 0.5605, 0.2706, 0.2287], ["H", 0.9544, 0.5141, 0.1884], ["H", 0.2233, 0.9821, 0.2585], ["H", 0.4092, 0.2073, 0.2425], ["H", 0.5091, 0.262, 0.9109], ["H", 0.4433, 0.6266, 0.8612], ["H", 0.6773, 0.456, 0.8425], ["H", 0.6415, 0.1195, 0.9034]]}, "structure_after_r2scan": {"lattice_angstrom": [[11.424, 0.0, 0.0], [-5.712, 9.894, 0.0], [0.0, 0.0, 28.853]], "sites_fractional": [["W", 0.2257, 0.7101, 0.0461], ["Se", 0.8943, 0.3785, 0.9869], ["Se", 0.8922, 0.377, 0.1021], ["W", 0.3923, 0.044, 0.046], ["Se", 0.0607, 0.712, 0.9875], ["Se", 0.0588, 0.7114, 0.1033], ["W", 0.2267, 0.2116, 0.0457], ["Se", 0.8935, 0.8786, 0.9875], ["Se", 0.8932, 0.8782, 0.1034], ["W", 0.3929, 0.5445, 0.0452], ["Se", 0.0603, 0.2108, 0.9876], ["Se", 0.06, 0.212, 0.1036], ["W", 0.5596, 0.8783, 0.0456], ["Se", 0.2268, 0.5454, 0.9873], ["Se", 0.2274, 0.5438, 0.1033], ["W", 0.5597, 0.3796, 0.046], ["Se", 0.227, 0.045, 0.9877], ["Se", 0.2259, 0.0446, 0.1036], ["W", 0.7269, 0.7118, 0.0454], ["Se", 0.3929, 0.3779, 0.9875], ["Se", 0.3927, 0.3787, 0.1037], ["W", 0.8934, 0.045, 0.0456], ["Se", 0.5598, 0.712, 0.9875], ["Se", 0.5597, 0.7112, 0.1032], ["W", 0.7264, 0.2107, 0.0449], ["Se", 0.3911, 0.8764, 0.9887], ["Se", 0.3927, 0.8773, 0.104], ["W", 0.893, 0.5452, 0.045], ["Se", 0.5586, 0.2127, 0.9888], ["Se", 0.5606, 0.2118, 0.1034], ["W", 0.0598, 0.8783, 0.0454], ["Se", 0.7258, 0.5448, 0.9874], ["Se", 0.7274, 0.5458, 0.1035], ["W", 0.0609, 0.3783, 0.0452], ["Se", 0.7268, 0.0436, 0.9875], ["Se", 0.7266, 0.0453, 0.1033], ["O", 0.4385, 0.254, 0.7904], ["Hf", 0.3267, 0.5149, 0.2859], ["O", 0.0463, 0.9106, 0.5944], ["O", 0.287, 0.3721, 0.4902], ["O", 0.4117, 0.7238, 0.3014], ["Si", 0.3441, 0.0503, 0.3275], ["Si", 0.4846, 0.1103, 0.6435], ["O", 0.5586, 0.4874, 0.6362], ["O", 0.1866, 0.409, 0.3299], ["O", 0.8627, 0.9709, 0.3884], ["O", 0.6032, 0.8896, 0.3817], ["Si", 0.6863, 0.2654, 0.7202], ["O", 0.9955, 0.9541, 0.3116], ["O", 0.5346, 0.0811, 0.5942], ["O", 0.9544, 0.3064, 0.7872], ["Si", 0.7167, 0.5916, 0.6426], ["O", 0.436, 0.2213, 0.641], ["O", 0.5861, 0.3516, 0.5707], ["Si", 0.2604, 0.661, 0.8496], ["O", 0.6997, 0.7152, 0.3957], ["O", 0.9457, 0.9696, 0.6702], ["O", 0.7895, 0.0077, 0.7483], ["O", 0.9834, 0.1676, 0.3327], ["Si", 0.6415, 0.3153, 0.5244], ["O", 0.2054, 0.4329, 0.2311], ["O", 0.114, 0.7588, 0.6438], ["O", 0.3, 0.5934, 0.5253], ["O", 0.0574, 0.5226, 0.4676], ["Si", 0.0328, 0.3193, 0.3501], ["O", 0.7555, 0.93, 0.3049], ["O", 0.4983, 0.2895, 0.2393], ["Hf", 0.7403, 0.0993, 0.8067], ["Si", 0.4546, 0.9544, 0.8604], ["Hf", 0.976, 0.434, 0.5271], ["Si", 0.2697, 0.8134, 0.6575], ["O", 0.4093, 0.9019, 0.5251], ["O", 0.3349, 0.8065, 0.8756], ["Hf", 0.1178, 0.1893, 0.6898], ["O", 0.9274, 0.3279, 0.2484], ["O", 0.2365, 0.1465, 0.8488], ["O", 0.8405, 0.6129, 0.4365], ["O", 0.3455, 0.3418, 0.584], ["O", 0.3841, 0.0295, 0.8345], ["Si", 0.387, 0.1715, 0.8385], ["Si", 0.7961, 0.6485, 0.3877], ["O", 0.0312, 0.2912, 0.7003], ["O", 0.2868, 0.7605, 0.7076], ["O", 0.0777, 0.3018, 0.8727], ["O", 0.1418, 0.576, 0.277], ["O", 0.1351, 0.8146, 0.5388], ["Si", 0.711, 0.8254, 0.5958], ["O", 0.9436, 0.7588, 0.3673], ["O", 0.0983, 0.1576, 0.6181], ["Hf", 0.579, 0.3829, 0.3112], ["O", 0.7806, 0.3138, 0.5319], ["O", 0.1564, 0.6276, 0.3804], ["Hf", 0.1272, 0.2164, 0.8236], ["O", 0.3468, 0.5742, 0.7267], ["Hf", 0.5841, 0.9282, 0.318], ["O", 0.466, 0.4664, 0.2937], ["O", 0.4597, 0.2027, 0.3394], ["O", 0.7366, 0.663, 0.6925], ["Hf", 0.978, 0.6818, 0.5925], ["O", 0.0739, 0.5784, 0.5755], ["O", 0.5696, 0.9494, 0.8288], ["O", 0.6155, 0.7864, 0.5508], ["O", 0.8911, 0.5857, 0.528], ["Si", 0.9828, 0.3724, 0.7339], ["O", 0.5315, 0.0423, 0.9066], ["Si", 0.0769, 0.4582, 0.2366], ["O", 0.8501, 0.9687, 0.5849], ["O", 0.5287, 0.1648, 0.5078], ["O", 0.87, 0.8437, 0.7617], ["Si", 0.4763, 0.3486, 0.6066], ["Si", 0.9813, 0.0004, 0.6143], ["O", 0.7288, 0.366, 0.2813], ["O", 0.326, 0.572, 0.8687], ["O", 0.694, 0.1258, 0.297], ["Si", 0.1361, 0.5192, 0.4214], ["Hf", 0.9705, 0.3754, 0.8536], ["Si", 0.2552, 0.6398, 0.7421], ["O", 0.0959, 0.5277, 0.739], ["O", 0.5064, 0.4928, 0.7592], ["O", 0.3164, 0.0537, 0.5625], ["Hf", 0.1855, 0.2608, 0.543], ["O", 0.7848, 0.2231, 0.8612], ["Si", 0.8101, 0.2858, 0.2899], ["O", 0.7673, 0.7172, 0.6034], ["Si", 0.6416, 0.7427, 0.4994], ["O", 0.0532, 0.3614, 0.4043], ["Si", 0.451, 0.047, 0.5457], ["O", 0.3352, 0.7688, 0.6159], ["O", 0.707, 0.5181, 0.3555], ["Si", 0.3453, 0.5313, 0.4826], ["O", 0.2999, 0.3272, 0.7034], ["O", 0.1146, 0.7984, 0.3008], ["O", 0.9144, 0.0579, 0.8254], ["O", 0.6588, 0.8391, 0.6463], ["O", 0.5078, 0.614, 0.4802], ["O", 0.8262, 0.547, 0.6313], ["O", 0.6959, 0.868, 0.4633], ["O", 0.0494, 0.3165, 0.5434], ["Si", 0.9118, 0.9934, 0.775], ["Si", 0.8972, 0.0051, 0.3332], ["Si", 0.061, 0.8727, 0.3358], ["O", 0.6809, 0.4591, 0.8135], ["O", 0.6289, 0.3682, 0.7267], ["Si", 0.5674, 0.396, 0.773], ["O", 0.9112, 0.3465, 0.3346], ["Hf", 0.2289, 0.7228, 0.3221], ["O", 0.0653, 0.1061, 0.7562], ["O", 0.099, 0.5728, 0.8588], ["O", 0.6143, 0.1652, 0.6774], ["Si", 0.7139, 0.8609, 0.4077], ["O", 0.2898, 0.5588, 0.4346], ["O", 0.3947, 0.9367, 0.3279], ["Hf", 0.7656, 0.8416, 0.7022], ["Si", 0.1587, 0.9646, 0.5498], ["O", 0.2065, 0.987, 0.3595], ["Hf", 0.2687, 0.7303, 0.5528], ["O", 0.4949, 0.2711, 0.8776], ["O", 0.3543, 0.9766, 0.6632], ["O", 0.3051, 0.0627, 0.2727], ["O", 0.659, 0.4288, 0.4871], ["O", 0.6637, 0.1788, 0.7668], ["O", 0.1213, 0.0666, 0.5241], ["O", 0.0582, 0.5267, 0.1898], ["O", 0.754, 0.6982, 0.5053], ["O", 0.2893, 0.6942, 0.7946], ["Si", 0.3521, 0.4423, 0.744], ["Si", 0.7871, 0.5819, 0.4891], ["O", 0.2481, 0.3745, 0.7871], ["O", 0.8477, 0.3571, 0.7121], ["H", 0.5641, 0.2681, 0.2272], ["H", 0.9659, 0.4843, 0.1791], ["H", 0.2297, 0.9823, 0.2599], ["H", 0.4139, 0.2022, 0.2438], ["H", 0.5046, 0.2301, 0.9055], ["H", 0.4226, 0.6172, 0.8717], ["H", 0.6444, 0.4187, 0.8435], ["H", 0.6248, 0.1109, 0.9002]]}, "definitions": "The barrier for holes is the channel's valence edge less the insulator's, and that for electrons is the insulator's conduction edge less the channel's. By our own rule, the glass's valence edge passes over one filled level for every 20 anions, which in oxides usually puts it 0.2 to 0.7 eV under the highest, and with nitrogen can put it further. Its conduction edge passes over up to as many empty levels that are spread over fewer than ten atoms.", "run_times": ["r²SCAN and HSE06 on the channel in our DFT code, 2 runs (3 to 12 atoms): 24 to 45 s each on 16 vCPUs (AMD EPYC, Intel Xeon).", "melt, quench and vibrations of the glass with PET-MAD, 6 runs (111 atoms): 2,100 to 2,562 s each on 4 vCPUs (AMD EPYC).", "r²SCAN relaxation of the glass in our DFT code, 6 runs (111 atoms): 136 to 384 s each on 16 vCPUs (AMD EPYC, Intel Xeon).", "levels of the glass in our DFT code, once with HSE06 and twice with dielectric-dependent PBE0, 6 runs (111 atoms): 381 to 595 s each on 16 vCPUs (AMD EPYC, Intel Xeon).", "melt and quench of the film with PET-MAD, 16 runs (141 atoms): 845 to 2,476 s each on 4 vCPUs (AMD EPYC, Intel Xeon).", "relaxation of the sheet on the film with PET-MAD and D3, 16 runs (177 atoms): 141 to 790 s each on 4 vCPUs (AMD EPYC, Intel Xeon).", "r²SCAN+rVV10 relaxation of the stack in our DFT code, 16 runs (177 atoms): 93 to 211 s each on 16 vCPUs (AMD EPYC)."]}